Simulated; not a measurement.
{"material": "P6/mmm SrPd₅(10-10) on P4/nmm TaMoN(001)", "family": "joints between two conductors", "design": {"substrate": "TaMoN", "film": "SrPd5", "fit": 1}, "method": "One abrupt interface between two stoichiometric slabs in vacuum, at 0 K, with the film strained to the substrate. Indices are on the axes of each space group's standard setting. Each crystal was relaxed beforehand in r²SCAN+rVV10 in VASP. The learned potential PET-MAD ranked its faces and endings, and with D3 chose the arrangement, and but for magnetic metals and some other magnets set the film's thinning and inner displacements and each slab's far face, which DFT holds as they are. r²SCAN+rVV10 in our DFT code (PAW, 480 eV, dipole correction) relaxed up to 6 Å on each side of the interface, and the same atoms of each slab alone, for up to three pairs of endings. The values are those of the pair with the highest work of separation less the cost of its two cuts, which is the potential's less what the bare slabs gain in DFT.", "check_against_measurements": {"summary": "The works were compared with published values for 30 pairs. The 6 pairs of solid elements, whose values rest on estimated surface energies, were 0.27 J/m² off (root mean square), but the 24 of a metal on a carbide, nitride or boride, mostly measured as liquid drops and then raised by 28% (the median by which the solid metals' calculated surface energies exceed their liquids' measured surface tensions), were 1.3 J/m² too high on average, and their differences hardly beat predicting none (1.15 against 1.26 J/m²). The work functions of 41 faces, nearly all of elements, were 0.31 eV off, and 0.11 eV too low on average. Works between other compounds, and the distance, are unchecked. About a fifth of the library was added after this comparison: most of its magnets, ordered alloys and semimetals, every crystal of over 24 atoms, and those with Pr, Nd or a noble gas.", "properties": {"work of separation": {"bar": "missed, with an error in a change of 1.18 J/m², against a bar of 0.45 and 1.44 for predicting no change", "least_change_taken_as_resolved": "1.45 J/m²"}, "contact potential": {"bar": "missed, with an error in a change of 0.41 eV, against a bar of 0.30 and 0.82 for predicting no change", "least_change_taken_as_resolved": "0.45 eV"}}}, "warnings": ["Nothing tests how far the two crystals would react in time, or whether this interface could be grown. Other faces, endings or oxygen contents can give very different values."], "substrate": {"formula": "TaMoN", "space_group": "P4/nmm", "lattice_lengths_A": [3.072, 3.072, 7.81], "face": "(001)", "cells_in_the_ending": 1, "outer_planes_before_relaxing": "N, Ta at 0.3 Å, Mo at 2.2 Å", "on_the_relaxed_bare_face": "each element's outermost atom lies at a depth of 0.0 Å for N, 0.4 Å for Ta and 2.2 Å for Mo", "bare_work_function_eV": 2.74}, "film": {"formula": "SrPd5", "space_group": "P6/mmm", "lattice_lengths_A": [5.387, 5.387, 4.39], "face": "(10-10)", "cells_in_the_ending": 1, "outer_planes_before_relaxing": "Pd, Pd₂ at 0.8 Å, Pd at 1.6 Å", "on_the_relaxed_bare_face": "each element's outermost atom lies at a depth of 0.0 Å for Pd and 2.9 Å for Sr", "note": "The lattice lengths are the unstrained crystal's, and the bare levels the strained film's.", "bare_work_function_eV": 5.32}, "fit": "4 cells of SrPd₅(10-10) on 10 of TaMoN(001), with [0001] along [110], in 94.4 Å² and 192 atoms; the film is strained by +0.8% and −1.1% in the plane and +0.4% along its normal", "values": {"work_of_separation_J_per_m2": 2.2, "shortest_distance_across_A": 2.29, "contact_potential_eV": 2.58}, "standard_errors": {}, "definitions": {"work_of_separation_J_per_m2": "The energy to part the interface into two relaxed slabs, with the film still strained.", "shortest_distance_across_A": "The shortest distance between an atom of the substrate and one of the film.", "contact_potential_eV": "The film's work function less the substrate's, on the bare faces that join."}, "search": ["the learned potential PET-MAD, with D3's dispersion, relaxed 32 placings of 2 pairs of endings, and has a work of separation of 2.46 J/m² for this one", "TaMoN ends, before relaxing and in one cell of its face, in N, Ta at 0.3 Å, Mo at 2.2 Å", "SrPd₅ ends, before relaxing and in one cell of its face, in Pd, Pd₂ at 0.8 Å, Pd at 1.6 Å"], "other_endings": ["in the same DFT with SrPd₅ ending in SrPd, Pd at 1.6 Å, Pd₂ at 2.3 Å, which ranks 0.62 J/m² behind: contact potential +0.32 eV and work of separation 1.58 J/m², with a bare work function of 3.06 eV for SrPd₅ and Pd–N nearest across (its joined cell's furthest atom, of Sr, moved 0.47 Å)"], "bonding": "shortest distance across 2.29 Å (Pd–N, the film's atom first); contacts within 1.17 times their covalent radii and 0.7 Å of both atoms' shortest: Pd–N 2.1 per nm² at 2.29 Å, Pd–Ta 19.1 per nm² at 2.64–3.52 Å", "structure": {"cell_A": [[3.072, 3.072, 0.0], [-15.359, 15.359, 0.0], [0.0, 0.0, 40.96]], "symbols": "N Ta Mo Mo Ta N N Ta Mo Mo Ta N N Ta Mo Mo Ta N N Ta Mo Mo Ta N N Ta Mo Mo Ta N N Ta Mo Mo Ta N N Ta Mo Mo Ta N N Ta Mo Mo Ta N N Ta Mo Mo Ta N N Ta Mo Mo Ta N N Ta Mo Mo Ta N N Ta Mo Mo Ta N N Ta Mo Mo Ta N N Ta Mo Mo Ta N N Ta Mo Mo Ta N N Ta Mo Mo Ta N N Ta Mo Mo Ta N N Ta Mo Mo Ta N N Ta Mo Mo Ta N N Ta Mo Mo Ta N Sr Pd Pd Pd Pd Pd Sr Pd Pd Pd Pd Pd Sr Pd Pd Pd Pd Pd Sr Pd Pd Pd Pd Pd Sr Pd Pd Pd Pd Pd Sr Pd Pd Pd Pd Pd Sr Pd Pd Pd Pd Pd Sr Pd Pd Pd Pd Pd Sr Pd Pd Pd Pd Pd Sr Pd Pd Pd Pd Pd Sr Pd Pd Pd Pd Pd Sr Pd Pd Pd Pd Pd", "substrate_atoms": 120, "positions_from_the_learned_potential_A": [[-12.29, 13.82, 6.55], [-10.75, 12.28, 6.91], [-12.29, 13.82, 8.75], [-10.76, 12.28, 10.23], [-12.29, 13.82, 12.07], [-10.75, 12.29, 12.4], [-12.29, 13.82, 14.32], [-10.75, 12.29, 14.66], [-12.29, 13.82, 16.5], [-10.75, 12.29, 17.99], [-12.28, 13.8, 19.97], [-10.75, 12.31, 20.12], [-12.29, 16.89, 6.55], [-10.75, 15.35, 6.91], [-12.29, 16.89, 8.75], [-10.76, 15.36, 10.23], [-12.29, 16.9, 12.07], [-10.75, 15.36, 12.4], [-12.29, 16.9, 14.32], [-10.75, 15.36, 14.66], [-12.29, 16.89, 16.5], [-10.75, 15.36, 18.0], [-12.31, 16.89, 20.03], [-10.74, 15.34, 20.13], [-9.22, 10.74, 6.55], [-7.68, 9.21, 6.91], [-9.22, 10.75, 8.75], [-7.69, 9.21, 10.23], [-9.22, 10.75, 12.07], [-7.68, 9.22, 12.4], [-9.22, 10.75, 14.32], [-7.68, 9.22, 14.66], [-9.21, 10.75, 16.5], [-7.67, 9.22, 18.0], [-9.2, 10.75, 19.93], [-7.65, 9.24, 20.14], [-9.22, 13.82, 6.55], [-7.68, 12.28, 6.91], [-9.22, 13.82, 8.75], [-7.69, 12.28, 10.23], [-9.22, 13.82, 12.07], [-7.68, 12.29, 12.4], [-9.22, 13.82, 14.32], [-7.68, 12.29, 14.66], [-9.22, 13.83, 16.5], [-7.67, 12.29, 17.98], [-9.2, 13.82, 20.0], [-7.66, 12.29, 20.09], [-6.15, 7.67, 6.55], [-4.61, 6.14, 6.91], [-6.15, 7.68, 8.75], [-4.61, 6.14, 10.23], [-6.14, 7.68, 12.07], [-4.61, 6.14, 12.4], [-6.14, 7.68, 14.32], [-4.61, 6.14, 14.66], [-6.14, 7.69, 16.5], [-4.61, 6.14, 17.99], [-6.15, 7.69, 19.93], [-4.59, 6.14, 20.12], [-6.15, 10.74, 6.55], [-4.61, 9.21, 6.91], [-6.15, 10.75, 8.75], [-4.61, 9.21, 10.23], [-6.14, 10.75, 12.07], [-4.61, 9.22, 12.4], [-6.14, 10.75, 14.32], [-4.61, 9.22, 14.66], [-6.14, 10.76, 16.49], [-4.61, 9.22, 17.98], [-6.12, 10.78, 20.04], [-4.6, 9.23, 20.1], [-3.08, 4.6, 6.55], [-1.54, 3.07, 6.91], [-3.08, 4.6, 8.75], [-1.54, 3.07, 10.23], [-3.07, 4.61, 12.07], [-1.54, 3.07, 12.4], [-3.07, 4.61, 14.32], [-1.54, 3.07, 14.66], [-3.08, 4.61, 16.5], [-1.55, 3.07, 18.0], [-3.1, 4.61, 19.98], [-1.56, 3.01, 20.09], [-3.08, 7.67, 6.55], [-1.54, 6.14, 6.91], [-3.08, 7.68, 8.75], [-1.54, 6.14, 10.23], [-3.07, 7.68, 12.07], [-1.54, 6.14, 12.4], [-3.07, 7.68, 14.32], [-1.54, 6.14, 14.66], [-3.07, 7.68, 16.5], [-1.54, 6.14, 18.0], [-3.08, 7.69, 20.0], [-1.56, 6.15, 20.13], [-0.0, 1.53, 6.55], [-13.83, 15.35, 6.91], [-0.0, 1.53, 8.75], [-13.83, 15.36, 10.23], [-0.0, 1.54, 12.07], [-13.82, 15.36, 12.4], [-0.0, 1.54, 14.32], [-13.82, 15.36, 14.66], [-0.01, 1.53, 16.5], [-13.83, 15.35, 18.0], [-0.04, 1.5, 19.97], [-13.88, 15.34, 20.09], [-0.0, 4.6, 6.55], [1.53, 3.07, 6.91], [-0.0, 4.6, 8.75], [1.53, 3.07, 10.23], [-0.0, 4.61, 12.07], [1.54, 3.07, 12.4], [-0.0, 4.61, 14.32], [1.54, 3.07, 14.66], [-0.01, 4.61, 16.5], [1.52, 3.06, 18.01], [-0.01, 4.59, 20.03], [1.5, 3.03, 20.13], [-5.39, 7.63, 34.25], [-1.93, 7.25, 34.41], [-7.31, 9.55, 32.85], [-4.81, 10.13, 32.07], [-2.89, 8.21, 32.07], [-5.39, 7.63, 31.26], [-3.47, 5.72, 29.73], [-3.85, 9.17, 29.74], [-5.39, 7.63, 28.19], [-2.89, 8.21, 27.41], [-4.81, 10.13, 27.41], [-3.46, 5.71, 26.61], [-5.39, 7.64, 25.24], [-1.92, 7.23, 25.06], [-7.34, 9.53, 23.39], [-4.87, 10.13, 22.61], [-2.9, 8.19, 22.69], [-5.4, 7.61, 22.42], [-1.55, 3.79, 34.25], [1.91, 3.41, 34.41], [-3.47, 5.71, 32.85], [-0.97, 6.29, 32.07], [0.95, 4.37, 32.07], [-1.55, 3.79, 31.26], [0.37, 1.88, 29.73], [-0.01, 5.33, 29.74], [-1.55, 3.79, 28.19], [0.95, 4.37, 27.41], [-0.97, 6.29, 27.41], [0.37, 1.87, 26.61], [-1.54, 3.78, 25.15], [1.92, 3.42, 25.04], [-3.47, 5.71, 23.42], [-0.99, 6.32, 22.71], [0.95, 4.41, 22.71], [-1.56, 3.86, 22.2], [-13.07, 15.31, 34.25], [-9.61, 14.93, 34.41], [0.37, 1.87, 32.85], [-12.49, 17.81, 32.07], [-10.57, 15.89, 32.07], [-13.07, 15.31, 31.26], [-11.15, 13.4, 29.73], [-11.53, 16.85, 29.74], [-13.07, 15.31, 28.19], [-10.57, 15.89, 27.41], [-12.49, 17.81, 27.41], [-11.16, 13.4, 26.62], [-13.08, 15.33, 25.15], [-9.62, 14.93, 25.07], [0.39, 1.9, 23.25], [-12.46, 17.82, 22.7], [-10.55, 15.88, 22.73], [-13.01, 15.3, 22.2], [-9.23, 11.47, 34.25], [-5.77, 11.09, 34.41], [-11.15, 13.39, 32.85], [-8.65, 13.97, 32.07], [-6.73, 12.05, 32.07], [-9.23, 11.47, 31.26], [-7.31, 9.56, 29.73], [-7.69, 13.01, 29.74], [-9.23, 11.47, 28.19], [-6.73, 12.05, 27.41], [-8.65, 13.97, 27.41], [-7.31, 9.55, 26.61], [-9.22, 11.46, 25.24], [-5.79, 11.07, 25.02], [-11.15, 13.39, 23.42], [-8.69, 13.97, 22.69], [-6.74, 12.0, 22.62], [-9.26, 11.46, 22.43]], "relaxed_positions_A": [[-12.29, 13.82, 6.55], [-10.75, 12.28, 6.91], [-12.29, 13.82, 8.75], [-10.76, 12.28, 10.23], [-12.29, 13.82, 12.07], [-10.75, 12.29, 12.4], [-12.29, 13.82, 14.32], [-10.75, 12.29, 14.66], [-12.29, 13.82, 16.51], [-10.75, 12.29, 17.99], [-12.28, 13.82, 19.93], [-10.75, 12.31, 20.13], [-12.29, 16.89, 6.55], [-10.75, 15.35, 6.91], [-12.29, 16.89, 8.75], [-10.76, 15.36, 10.23], [-12.29, 16.9, 12.07], [-10.75, 15.36, 12.4], [-12.29, 16.9, 14.32], [-10.75, 15.36, 14.66], [-12.29, 16.89, 16.51], [-10.75, 15.36, 18.0], [-12.3, 16.9, 19.96], [-10.74, 15.35, 20.15], [-9.22, 10.74, 6.55], [-7.68, 9.21, 6.91], [-9.22, 10.75, 8.75], [-7.69, 9.21, 10.23], [-9.22, 10.75, 12.07], [-7.68, 9.22, 12.4], [-9.22, 10.75, 14.32], [-7.68, 9.22, 14.66], [-9.21, 10.76, 16.5], [-7.67, 9.22, 17.98], [-9.2, 10.76, 19.9], [-7.65, 9.24, 20.12], [-9.22, 13.82, 6.55], [-7.68, 12.28, 6.91], [-9.22, 13.82, 8.75], [-7.69, 12.28, 10.23], [-9.22, 13.82, 12.07], [-7.68, 12.29, 12.4], [-9.22, 13.82, 14.32], [-7.68, 12.29, 14.66], [-9.21, 13.83, 16.5], [-7.67, 12.29, 17.98], [-9.2, 13.83, 19.97], [-7.66, 12.3, 20.12], [-6.15, 7.67, 6.55], [-4.61, 6.14, 6.91], [-6.15, 7.68, 8.75], [-4.61, 6.14, 10.23], [-6.14, 7.68, 12.07], [-4.61, 6.14, 12.4], [-6.14, 7.68, 14.32], [-4.61, 6.14, 14.66], [-6.14, 7.68, 16.5], [-4.6, 6.15, 17.99], [-6.13, 7.7, 19.9], [-4.59, 6.14, 20.13], [-6.15, 10.74, 6.55], [-4.61, 9.21, 6.91], [-6.15, 10.75, 8.75], [-4.61, 9.21, 10.23], [-6.14, 10.75, 12.07], [-4.61, 9.22, 12.4], [-6.14, 10.75, 14.32], [-4.61, 9.22, 14.66], [-6.14, 10.76, 16.5], [-4.6, 9.22, 17.98], [-6.12, 10.77, 19.96], [-4.59, 9.24, 20.12], [-3.08, 4.6, 6.55], [-1.54, 3.07, 6.91], [-3.08, 4.6, 8.75], [-1.54, 3.07, 10.23], [-3.07, 4.61, 12.07], [-1.54, 3.07, 12.4], [-3.07, 4.61, 14.32], [-1.54, 3.07, 14.66], [-3.07, 4.61, 16.51], [-1.54, 3.07, 17.98], [-3.08, 4.61, 19.93], [-1.54, 3.03, 20.12], [-3.08, 7.67, 6.55], [-1.54, 6.14, 6.91], [-3.08, 7.68, 8.75], [-1.54, 6.14, 10.23], [-3.07, 7.68, 12.07], [-1.54, 6.14, 12.4], [-3.07, 7.68, 14.32], [-1.54, 6.14, 14.66], [-3.07, 7.68, 16.5], [-1.53, 6.14, 18.0], [-3.07, 7.7, 19.97], [-1.54, 6.15, 20.15], [-0.0, 1.53, 6.55], [-13.83, 15.35, 6.91], [-0.0, 1.53, 8.75], [-13.83, 15.36, 10.23], [0.0, 1.54, 12.07], [-13.82, 15.36, 12.4], [0.0, 1.54, 14.32], [-13.82, 15.36, 14.66], [-0.0, 1.53, 16.5], [-13.83, 15.36, 17.98], [-0.02, 1.52, 19.94], [-13.86, 15.35, 20.12], [-0.0, 4.6, 6.55], [1.53, 3.07, 6.91], [-0.0, 4.6, 8.75], [1.53, 3.07, 10.23], [0.0, 4.61, 12.07], [1.54, 3.07, 12.4], [0.0, 4.61, 14.32], [1.54, 3.07, 14.66], [-0.0, 4.61, 16.5], [1.53, 3.06, 17.99], [0.0, 4.59, 19.96], [1.51, 3.05, 20.13], [-5.42, 7.61, 34.28], [-1.96, 7.22, 34.44], [-7.34, 9.53, 32.88], [-4.84, 10.1, 32.1], [-2.92, 8.19, 32.1], [-5.42, 7.61, 31.28], [-3.49, 5.69, 29.76], [-3.88, 9.14, 29.77], [-5.42, 7.61, 28.22], [-2.92, 8.18, 27.44], [-4.84, 10.1, 27.44], [-3.49, 5.68, 26.65], [-5.42, 7.63, 25.27], [-1.93, 7.19, 25.08], [-7.37, 9.5, 23.41], [-4.9, 10.1, 22.59], [-2.95, 8.16, 22.72], [-5.44, 7.58, 22.45], [-1.58, 3.77, 34.28], [1.88, 3.38, 34.44], [-3.5, 5.69, 32.88], [-1.0, 6.26, 32.1], [0.92, 4.35, 32.1], [-1.58, 3.77, 31.28], [0.35, 1.85, 29.76], [-0.04, 5.3, 29.77], [-1.58, 3.77, 28.22], [0.92, 4.34, 27.44], [-1.0, 6.26, 27.44], [0.34, 1.85, 26.65], [-1.57, 3.74, 25.17], [1.89, 3.4, 25.05], [-3.5, 5.69, 23.48], [-1.04, 6.33, 22.66], [0.92, 4.4, 22.71], [-1.61, 3.84, 22.25], [-13.1, 15.29, 34.28], [-9.64, 14.9, 34.44], [0.34, 1.85, 32.88], [-12.52, 17.78, 32.1], [-10.6, 15.87, 32.1], [-13.1, 15.29, 31.28], [-11.17, 13.37, 29.76], [-11.56, 16.82, 29.77], [-13.1, 15.29, 28.22], [-10.6, 15.86, 27.44], [-12.52, 17.78, 27.44], [-11.19, 13.38, 26.66], [-13.13, 15.3, 25.17], [-9.68, 14.94, 25.08], [0.36, 1.88, 23.3], [-12.48, 17.79, 22.72], [-10.55, 15.83, 22.66], [-13.03, 15.27, 22.25], [-9.26, 11.45, 34.28], [-5.8, 11.06, 34.44], [-11.18, 13.37, 32.88], [-8.68, 13.94, 32.1], [-6.76, 12.03, 32.1], [-9.26, 11.45, 31.28], [-7.33, 9.53, 29.76], [-7.72, 12.98, 29.77], [-9.26, 11.45, 28.22], [-6.76, 12.02, 27.44], [-8.68, 13.94, 27.44], [-7.34, 9.52, 26.65], [-9.23, 11.45, 25.27], [-5.82, 11.05, 25.02], [-11.19, 13.37, 23.48], [-8.71, 13.92, 22.72], [-6.77, 11.97, 22.6], [-9.29, 11.43, 22.45]], "largest_force_eV_per_A": 0.06}, "run_times": ["structure search with the learned potential PET-MAD and D3 (192 atoms): 164 s on 16 vCPUs (AMD EPYC).", "r²SCAN+rVV10 relaxation of a slab in our DFT code, 5 runs (72 to 192 atoms): 211 to 1,791 s each on 16 vCPUs (Intel Xeon).", "r²SCAN+rVV10 single point of a slab in our DFT code, 2 runs (192 atoms): 489 to 644 s each on 60 vCPUs (Intel Xeon).", "r²SCAN+rVV10 single point of a slab in our DFT code, 3 runs (72 to 120 atoms): 154 to 245 s each on 16 vCPUs (Intel Xeon)."]}